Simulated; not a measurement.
{"formula": "CoV2O6", "space_group": "C2/c", "property": "effective masses", "method": {"name": "r²SCAN+U without spin–orbit coupling or phonons, as the bare bands' conductivity masses, averaged over each edge's carriers at 300 K", "program": "The DFT code and BoltzTraP2 26.3.1"}, "notes": ["A carrier's mass is the harmonic mean over directions.", "The distance to the next band is the least at one k-point, among the states within 0.1 eV of the edge.", "A density-of-states mass is that of one band with both spins which would hold as many carriers.", "The moments are held in their order, which a real crystal may have lost at 300 K. Another order, even of nearly the same energy, can halve or double a heavy mass.", "These masses can depend strongly on the U, and with the same U two codes differed by a quarter in one of our tests. Real carriers in such a crystal may hop as small polarons, which are left out.", "Coordinates of k are in the reciprocal axes of the conventional cell.", "The remaining notes are on the crystal's structure and ground state.", "In our tests on oxides, the gap in r²SCAN with a U missed measured ones by 0.5 eV on average, and was about as often too wide as too narrow.", "r²SCAN+U can choose the wrong magnetic order, or give one to a crystal that really has none."], "caution": "Some of these results are doubtful; see the notes after them.", "values": {"electron_mass_mₑ": 5.8, "electron_masses_by_direction_mₑ": {"at 17° from c": 3.4, "at 17° from the normal to the bc plane": 8.0, "along b": 11}, "electron_density_of_states_mass_mₑ": 6.3, "effective_density_of_conduction_states_at_300_K_per_cm3": 4e+20, "conduction_bottom_at": "near k = (0.77, 0, −0.29)", "distance_to_the_next_conduction_band_of_its_spin_eV": 0.0, "distance_to_the_conduction_bottom_of_the_other_spin_eV": 0.03, "hole_mass_mₑ": 9.2, "hole_masses_by_direction_mₑ": {"at 10° from a": 6.4, "along b": 11, "at 10° from the normal to the ab plane": 13}, "hole_density_of_states_mass_mₑ": 8.4, "effective_density_of_valence_states_at_300_K_per_cm3": 6.1e+20, "valence_top_at": "Γ", "distance_to_the_next_valence_band_of_its_spin_eV": 0.0, "distance_to_the_valence_top_of_the_other_spin_eV": 0.34}, "structure": {"cell": {"a": 9.936, "b": 8.926, "c": 5.78, "beta": 110.71}, "sites": [["Co", "4e", 0, 0.0868, 0.25], ["V", "8f", 0.2048, 0.4084, 0.2406], ["O", "8f", 0.1143, 0.0819, 0.6432], ["O", "8f", 0.1404, 0.4919, 0.9448], ["O", "8f", 0.148, 0.2338, 0.2215]], "relaxed_in": "r²SCAN+U (U = 2.3 eV on Co and 1 eV on V)", "starting_structure": "a calculated one from the Alexandria database"}, "ground_state": {"method": "r²SCAN+U", "program": "dft", "energy_above_hull_meV_per_atom": 0, "magnetic_order": "ferromagnetic", "kind_of_order_is_decided_in_this_method": false}, "notes_on_the_results": {"notes": ["The remaining notes are on the crystal's structure and ground state.", "The magnetic order is undecided, since the lowest states are too close to rank with confidence.", "The gap depends on the order: in r²SCAN+U and on the same k-points, another state, with opposed spins and no net moment, has a gap that is 0.07 eV wider."], "on_the_method": {"known_error": "We have no test on magnets or on bands as narrow as its electrons' and holes', whose masses depend strongly on the functional and the U, and whose real carriers often hop as small polarons."}}, "run_times": {"this_property": ["r²SCAN+U single point with band energies, 5 runs (18 atoms, 224 k-points, spin-polarised): from 24 s (bands at 72 k-points) to 46 s (bands at 296 k-points) on 16 vCPUs, summing to 2.9 min.", "BoltzTraP2, band interpolation and Boltzmann transport (18 atoms, 15 bands, 543 irreducible k-points): 9 s on 4 vCPUs (Intel Xeon).", "Together these used 47 vCPU-minutes."]}}